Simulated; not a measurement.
{"formula": "Ag5Co2F12", "space_group": "C2/m", "property": "dielectric response", "method": {"name": "PBEsol+U (U = 5 eV on Ag and 3.32 eV on Co) perturbation theory, at 0 K, in its magnetic order", "program": "dft", "known_error": "In our tests of PBEsol on magnetic insulators, nearly all with a U, the electronic permittivity was typically 17% above the measured one (17 crystals, whose mean errors ran from 5 to 40%), and the static one typically 15% off, mostly too high, and at worst by about 43% (19, many measured at room temperature), but no tested crystal had a moment on a 4d or 5d metal."}, "notes": ["The indices and the reflectance, at normal incidence, hold well below the gap and above the vibrations, and the polarisability is by Clausius and Mossotti's relation. A single permittivity is a mean over directions, and the single index and the reflectance follow from the mean electronic permittivity. The principal indices are listed lowest first, and the birefringence is their spread.", "Tensors have x along a and y in the plane of a and b, and a Born tensor is that of the atom at its site's listed position, with a row for each direction of the field. An element's sites are numbered in the structure's order.", "The listed frequencies are harmonic, at Γ and transverse, with each degenerate set given once. Stability away from Γ wasn't calculated.", "The remaining notes are on the crystal's structure and ground state.", "r²SCAN+U can choose the wrong magnetic order, or give one to a crystal that really has none."], "caution": "Some of these results are doubtful; see the notes after them.", "values": {"static_permittivity": 8.02, "electronic_permittivity": 3.62, "ionic_permittivity": 4.41, "refractive_index": 1.9, "principal_refractive_indices": [1.702, 1.917, 2.068], "birefringence": 0.367, "reflectance_below_the_gap": 0.097, "electronic_polarisability_Å3_per_formula_unit": 30.6, "static_permittivity_tensor": [[8.17, 0, 0.45], [0, 8.58, 0], [0.45, 0, 7.31]], "electronic_permittivity_tensor": [[4.15, 0, 0.4], [0, 3.67, 0], [0.4, 0, 3.02]], "born_charges_e": [{"site": "Ag1", "mean": 2.13, "tensor": [[2.72, 0, 0.37], [0, 2.17, 0], [0.3, 0, 1.5]]}, {"site": "Ag2", "mean": 1.39, "tensor": [[1.57, 0, 0.16], [0, 1.32, 0], [0.09, 0, 1.27]]}, {"site": "Ag3", "mean": 1.44, "tensor": [[1.48, 0, 0.04], [0, 1.45, 0], [0.02, 0, 1.38]]}, {"site": "Co", "mean": 3.08, "tensor": [[3.38, 0, 0.37], [0, 3.66, 0], [0.55, 0, 2.19]]}, {"site": "F1", "mean": -1.1, "tensor": [[-0.56, 0, 0.2], [0, -1.6, 0], [0.2, 0, -1.12]]}, {"site": "F2", "mean": -1.14, "tensor": [[-0.87, 0, 0.11], [0, -1.54, 0], [0.05, 0, -1.01]]}, {"site": "F3", "mean": -1.21, "tensor": [[-1.4, -0.46, -0.2], [-0.55, -1.36, -0.21], [-0.1, -0.17, -0.86]]}, {"site": "F4", "mean": -1.16, "tensor": [[-1.78, 0.07, -0.34], [-0.01, -0.83, 0.02], [-0.42, 0.05, -0.87]]}], "infrared_active_frequencies_cm-1": [42, 46, 69, 70, 80, 88, 111, 114, 139, 150, 164, 168, 181, 185, 191, 209, 240, 254, 308, 313, 325, 355, 373, 388, 433, 503, 557], "permittivity_that_each_adds": [0.13, 0.13, 0.05, 0.0, 0.4, 0.45, 0.33, 0.12, 0.0, 0.05, 0.13, 0.16, 0.4, 0.58, 0.11, 0.06, 0.18, 0.04, 0.0, 0.0, 0.08, 0.37, 0.13, 0.18, 0.12, 0.0, 0.21], "other_optical_frequencies_cm-1": [50, 50, 67, 76, 87, 88, 93, 94, 124, 149, 167, 178, 183, 192, 193, 208, 245, 272, 283, 307, 317, 358, 368, 380, 451, 516, 548], "highest_polar_longitudinal_frequency_cm-1": 603}, "structure": {"cell": {"a": 12.495, "b": 6.1, "c": 7.482, "beta": 108.69}, "sites": [["Ag", "2a", 0, 0, 0], ["Ag", "4i", 0.2948, 0, 0.106], ["Ag", "4i", 0.3007, 0, 0.6908], ["Co", "4h", 0, 0.2487, 0.5], ["F", "4i", -0.0063, 0, 0.3292], ["F", "4i", 0.5037, 0, 0.6759], ["F", "8j", 0.1345, 0.2344, 0.0663], ["F", "8j", 0.1549, 0.2637, 0.5726]], "relaxed_in": "r²SCAN+U (U = 2.3 eV on Co)", "starting_structure": "a calculated one from the Alexandria database"}, "ground_state": {"method": "r²SCAN+U", "program": "dft", "energy_above_hull_meV_per_atom": 21, "magnetic_order": "antiferromagnetic"}, "notes_on_the_results": {"notes": ["In r²SCAN+U the gap is under 0.3 eV, so the crystal was relaxed again in PBEsol+U, with a U of 5 eV on Ag and 3.32 eV on Co. These results are for that crystal, and the structure that is given is the one from which it began. The new cell is 1.9% larger, and its gap on the k-mesh is 0.84 eV.", "The k-mesh may be coarse for the vibrations. It wasn't refined further, since a small error in their forces would change the static permittivity by under 4%.", "The least direct gap is only 0.91 eV in PBEsol+U, whose gaps are usually too narrow, so the electronic permittivity and the figures that grow with it may be too large. In our tests r²SCAN's ε∞ was 7% above measurement in GaAs, but 29% in Cu₂O, whose band edge has d states.", "Of the 4.41 that the ions add to the mean permittivity, 0.58 comes from the vibration at 185 cm⁻¹ (kinetic energy 77% F and 16% Co), 0.45 from that at 88 cm⁻¹ (57% F, 32% Ag and 11% Co) and 0.40 from that at 181 cm⁻¹ (78% F and 13% Co). The lowest vibration that adds 0.1 or more is at 42 cm⁻¹ (68% Ag, 21% F and 12% Co), and adds 0.13. The polar vibrations' mean frequency, weighted by what each adds and taken over inverse squares, is 111 cm⁻¹.", "The lowest optical vibration's kinetic energy is 68% Ag, 21% F and 12% Co, and the highest one's 62% F and 38% Co.", "With so narrow a gap the electronic permittivity can be far off.", "The structure's symmetry forbids piezoelectricity.", "The remaining notes are on the crystal's structure and ground state.", "The crystal has moments on Ag, which has no U, and in our tests on such compounds so narrow a gap in r²SCAN+U was typically a seventh of HSE06's."]}, "run_times": {"this_property": ["PBEsol+U single point, 2 runs (38 atoms, 18 k-points, spin-polarised): 38 to 46 s each on 4 vCPUs (Intel Xeon).", "PBEsol+U single point, 2 runs (38 atoms, spin-polarised): 43 s (72 k-points) and 87 s (96 k-points) on 16 vCPUs (Intel Xeon).", "PBEsol+U search for the lowest filling of the orbitals (38 atoms, 9 k-points, spin-polarised, light settings): 6.0 min on 4 vCPUs (Intel Xeon).", "PBEsol+U relaxation (38 atoms, 36 k-points, spin-polarised, 8 steps): 2.2 min on 16 vCPUs (Intel Xeon).", "PBEsol+U single point with band energies, 2 runs (38 atoms, 72 k-points, spin-polarised): 58 s (bands at 35 k-points) and 98 s (bands at 97 k-points) on 16 vCPUs (Intel Xeon).", "PBEsol+U DFPT Γ-point phonons, permittivity and Born charges with their ground state (38 atoms, 48 k-points, further k-points of its own for the field's response, spin-polarised): 28 min on 16 vCPUs (Intel Xeon).", "Together these used 9.8 vCPU-hours."]}}